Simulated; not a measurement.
{"formula": "KNiIrF6", "space_group": "Imma", "property": "Mössbauer parameters", "of": {"nucleus": "193Ir"}, "method": {"name": "r²SCAN", "program": "dft", "known_error": "These runs use the DFT code's usual PAW data, as the ground state did."}, "notes": ["The hyperfine field rests on the calculated magnetic order, leaves out its orbital and dipolar parts, which can be as large, and isn't given as a value. It has hardly been tested at this nucleus, and may be several times off.", "Spin–orbit coupling is left out, which can move the gradients at and beside Ir. In our tests it moved some heavy elements' by next to nothing, and Bi's in Bi₂Se₃ by over half.", "The gradients are those of the magnetic state, whose order, uneven filling of the orbitals or slight distortion can give a site a gradient or an asymmetry that the structure's symmetry forbids.", "The remaining notes are on the crystal's structure and ground state.", "In our tests on five chlorides and bromides, the gap in r²SCAN with a U was up to 1.5 eV too narrow. We have tested no fluoride, whose gap may be several eV too narrow.", "With spin–orbit coupling a gap in r²SCAN+U is usually too narrow, so it needn't be nearer the real one than the gap without.", "r²SCAN+U can choose the wrong magnetic order, or give one to a crystal that really has none."], "structure": {"cell": {"a": 7.109, "b": 7.284, "c": 10.345}, "sites": [["K", "4e", 0, 0.25, 0.6672], ["Ni", "4a", 0, 0, 0], ["Ir", "4c", 0.25, 0.25, 0.25], ["F", "4e", 0, 0.25, 0.341], ["F", "4e", 0, 0.25, 0.9336], ["F", "16j", 0.2057, 0.0375, 0.1309]], "relaxed_in": "r²SCAN+U (U = 2.4 eV on Ni)", "starting_structure": "a calculated one from the Alexandria database"}, "values": {"sites": {"Ir": {"isomer_shift_mm_per_s": -2.9, "quadrupole_splitting_mm_per_s": 1.47, "Vzz_1e21_V_per_m2": 9.37, "asymmetry": 0.29, "Vzz_axis": "towards a neighbouring F", "contact_hyperfine_field_T": null}}}, "ground_state": {"method": "r²SCAN+U", "program": "dft", "energy_above_hull_meV_per_atom": 61, "magnetic_order": "antiferromagnetic"}, "notes_on_the_results": {"notes": ["The parameters are for atoms at rest. Velocities are for the γ ray of 73 keV. They are calculated without the U, on the structure and in the magnetic order that r²SCAN+U gave. The splitting has the sign of eQVzz, for the ground level's tabulated quadrupole moment Q of +751 mb (Stone, IAEA, INDC(NDS)-0833, 2021).", "At Ir the calculation gives a contact hyperfine field of zero.", "By Löwdin's projections in the DFT code, Ir's d orbitals hold 7.13 electrons, and dxy + dx²−y² − (dxz + dyz)/2 − dz² is +0.12, with z along the axis of Vzz. These counts move charge from anions to cations, so they compare only between sites with like neighbours, and to about 0.03 electron. A positive imbalance makes Vzz more positive, but uneven p orbitals, which aren't counted, often outweigh it.", "The isomer shift is against Ir metal, from the density at the nucleus by a straight line that is fitted to the measured shifts of 7 sites. So few sites make the known error itself unsure, and five of them are complex ions, which we calculated in salts of our own choice."]}, "run_times": {"this_property": ["r²SCAN single point with electric field gradients (18 atoms, 144 k-points, spin-polarised): 3.1 min on 4 vCPUs (Intel Xeon).", "r²SCAN single point (18 atoms, 48 k-points, spin-polarised): 37 s on 4 vCPUs (Intel Xeon).", "r²SCAN single point (18 atoms, 144 k-points, spin-polarised): 23 s on 16 vCPUs (Intel Xeon).", "r²SCAN single point (18 atoms, 144 k-points, spin-polarised): 56 s on 16 vCPUs (Intel Xeon).", "Together these used 36 vCPU-minutes."]}}